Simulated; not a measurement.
{"formula": "TlSc(CO3)2", "space_group": "C2/c", "property": "orbital make-up of the electronic states", "method": {"name": "r²SCAN, with Löwdin's projections of the states", "program": "our DFT code", "known_error": "In our tests on 61 crystals, our DFT code and VASP agreed within 0.05 eV on a centre and 1 point on a share nine times in ten, but another choice of orbitals often changes a share by 10 to 60% of itself, and typically moves a centre by 0.1 eV, or by 0.3 for an early metal's d and 0.7 for a metal's p."}, "notes": ["Our DFT code projects the states on free atoms' orbitals, made orthogonal by Löwdin's method, and our own script averages over energy, so counts and shares are approximate.", "A shell's centre is the mean energy of the middle 80% of its filled states, over all its element's atoms, and its marks are the means around their 10% and 90% points. Its count includes its share of the bonds, so a formally empty shell has one too.", "What a shell has below the lowest energy that is counted, as in the 2s bands of N, O and F, is left out, so its count can be short.", "Energies are from the valence-band top, and states are counted down to −12 eV, or −17 for Tl 6s. A shell may have gaps between its marks, so its centre is a mean and needn't be a level. Weight in a distant band can pull a mark far out, and the centre too.", "The shares of the highest filled and the lowest empty state are means over any states that are degenerate with them. Those within 0.3 eV can differ, since a flatter band nearby can outweigh that state.", "The rest of the states lies in shells that aren't named, such as most elements' outer s, or in no orbital, as between the atoms. Most metals' empty p shells aren't projected on, so their neighbours' counts and shares take in part of that weight.", "The d shell of Sc is wide enough to take in part of the neighbours' states, so its weight in the filled states can be too high.", "These states are calculated without spin–orbit coupling, which would split Tl 6p.", "The remaining notes are on the crystal's structure and ground state.", "The gap in r²SCAN is typically 20 to 30% too narrow, by our tests."], "values": {"filled_shells": {"Tl 6s": {"electrons_per_atom": 1.9, "centre_eV": -2.13, "lower_mark_eV": -4.7, "upper_mark_eV": -0.2}, "Tl 6p": {"electrons_per_atom": 0.5, "centre_eV": -3.35, "lower_mark_eV": -7.5, "upper_mark_eV": -1.2}, "Sc 3d": {"electrons_per_atom": 1.1, "centre_eV": -3.98, "lower_mark_eV": -7.9, "upper_mark_eV": -0.8}, "C 2p": {"electrons_per_atom": 1.4, "centre_eV": -6.1, "lower_mark_eV": -6.8, "upper_mark_eV": -5.2}, "O 2p": {"electrons_per_atom": 4.8, "centre_eV": -3.23, "lower_mark_eV": -7.3, "upper_mark_eV": -0.5}}, "shares_within_0.3_eV_of_the_valence_band_top_percent": {"O 2p": 82, "Tl 6s": 14, "Sc 3d": 2, "Tl 6p": 1, "the rest": 1}, "shares_within_0.3_eV_of_the_conduction_band_bottom_percent": {"Sc 3d": 68, "C 2p": 18, "O 2p": 7, "Tl 6p": 6, "the rest": 1}, "shares_of_the_highest_filled_state_percent": {"O 2p": 84, "Tl 6s": 13, "Sc 3d": 1, "the rest": 1}, "shares_of_the_lowest_empty_state_percent": {"Sc 3d": 72, "C 2p": 21, "O 2p": 5, "Tl 6p": 1, "the rest": 1}}, "structure": {"cell": {"a": 8.456, "b": 9.612, "c": 6.788, "beta": 107.39}, "sites": [["Tl", "4e", 0, 0.1003, 0.25], ["Sc", "4e", 0, 0.6639, 0.25], ["C", "8f", 0.2018, 0.3882, 0.2119], ["O", "8f", 0.0852, 0.3306, 0.0682], ["O", "8f", 0.163, 0.1781, 0.7056], ["O", "8f", 0.1837, 0.4894, 0.7753]], "relaxed_in": "r²SCAN", "starting_structure": "a calculated one from the Alexandria database"}, "ground_state": {"method": "r²SCAN", "program": "our DFT code", "energy_above_hull_meV_per_atom": 0, "magnetic_order": "none"}, "run_times": {"this_property": ["Our DFT code, r²SCAN single point with density of states (20 atoms, 4×4×4 k-mesh, 9×9×9 k-mesh for the density of states): 49 s on 16 vCPUs (Intel Xeon)."]}}